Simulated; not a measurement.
{"formula": "BaAgAu2Ga2", "space_group": "P-3m1", "property": "orbital make-up of the electronic states", "method": {"name": "r²SCAN, with Löwdin's projections of the states", "program": "our DFT code", "known_error": "In our tests on 61 crystals, our DFT code and VASP agreed within 0.05 eV on a centre and 1 point on a share nine times in ten, but another choice of orbitals often changes a share by 10 to 60% of itself, and typically moves a centre by 0.1 eV, or by 0.3 for an early metal's d and 0.7 for a metal's p."}, "notes": ["Our DFT code projects the states on free atoms' orbitals, made orthogonal by Löwdin's method, and our own script averages over energy, so counts and shares are approximate.", "A shell's centre is the mean energy of the middle 80% of its filled states, over all its element's atoms, and its marks are the means around their 10% and 90% points. Its count includes its share of the bonds, so a formally empty shell has one too.", "Energies are from the Fermi level, and states are counted down to −12 eV, or −17 for Ba 5p, Ga 4s and Ga 4p. A shell may have gaps between its marks, so its centre is a mean and needn't be a level. Weight in a distant band can pull a mark far out, and the centre too.", "Densities of states are of both spins, and are converged to about 5%, except beside narrow peaks and in dips. Those at the Fermi level are averaged over about 0.1 eV, so beside a steep edge they take in its tail.", "The rest of the states lies in shells that aren't named, such as most elements' outer s, or in no orbital, as between the atoms. Most metals' empty p shells aren't projected on, so their neighbours' counts and shares take in part of that weight.", "The empty d shell of Ba is projected on for the shares, and not for the counts.", "The d shell of Ba is wide enough to take in part of the neighbours' states, so its weight at the Fermi level can be too high.", "These states are calculated without spin–orbit coupling, which would split Au 5d and Ba 5p."], "structure": {"cell": {"a": 4.501, "c": 7.723}, "sites": [["Ba", "1a", 0, 0, 0], ["Ag", "1b", 0, 0, 0.5], ["Au", "2d", "1/3", "2/3", 0.3168], ["Ga", "2d", "1/3", "2/3", 0.6789]], "relaxed_in": "r²SCAN", "starting_structure": "a calculated one from the Alexandria database"}, "values": {"filled_shells": {"Ba 5p": {"electrons_per_atom": 6.0, "centre_eV": -13.82, "lower_mark_eV": -14.0, "upper_mark_eV": -13.5}, "Ag 4d": {"electrons_per_atom": 9.8, "centre_eV": -4.85, "lower_mark_eV": -6.2, "upper_mark_eV": -3.7}, "Au 5d": {"electrons_per_atom": 9.6, "centre_eV": -4.93, "lower_mark_eV": -6.2, "upper_mark_eV": -3.8}, "Ga 4s": {"electrons_per_atom": 1.5, "centre_eV": -6.23, "lower_mark_eV": -8.8, "upper_mark_eV": -1.5}, "Ga 4p": {"electrons_per_atom": 2.6, "centre_eV": -2.98, "lower_mark_eV": -6.9, "upper_mark_eV": -0.3}}, "states_at_the_fermi_level_per_eV_per_atom": 0.39, "mean_states_per_eV_per_atom_in_ranges_from_the_fermi_level": {"−1.5 to 0 eV": 0.39, "−0.3 to 0 eV": 0.43, "0 to 0.3 eV": 0.37, "0 to 1.5 eV": 0.38}, "shares_at_the_fermi_level_percent": {"Ga 4p": 51, "Ba 5d": 19, "Au 5d": 8, "Ga 4s": 6, "Ag 4d": 2, "the rest": 14}, "states_at_the_fermi_level_per_eV_per_atom_of_its_element": {"Ba 5d": 0.43, "Ag 4d": 0.054, "Au 5d": 0.094, "Ga 4s": 0.067, "Ga 4p": 0.59}}, "ground_state": {"method": "r²SCAN", "program": "our DFT code", "energy_above_hull_meV_per_atom": 29, "magnetic_order": "none"}, "notes_on_the_results": {"notes": ["Within 1.5 eV of the Fermi level the density of states, per eV and atom and averaged over about 0.1 eV, is highest (0.50) at −0.35 eV. Within 1.5 eV of the Fermi level it is lowest (0.30) at the upper end of that range."]}, "run_times": {"this_property": ["Our DFT code, r²SCAN single point with density of states, 2 runs (6 atoms, 405 k-points, 2,601-point k-mesh for the density of states): 14 to 15 s each on 16 vCPUs (AMD EPYC).", "Of these, the runs added for the analysis of the shells (methods run: r²SCAN) used 4.0 vCPU-minutes.", "Of these, the runs added for the analysis of the Fermi level (methods run: r²SCAN) used 3.7 vCPU-minutes.", "A calculation may also rest on runs that weren't added for it."]}}